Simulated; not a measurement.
{"formula": "MoSe2", "space_group": "P6_3/mmc", "property": "relaxed structure and ground state", "method": {"name": "RPBE", "program": "dft", "in_general": "The crystal is relaxed with density functional theory in a plane-wave PAW code, using RPBE, a GGA functional, with spin. DFT starts from a learned potential's guess (PET-MAD or PET-OMat) where that lies near the starting structure, and from the starting structure too where the guess goes far. A few collinear magnetic orders are tried wherever a moment survives, and the relaxation keeps the starting symmetry unless such an order lowers it. All this is at 0 K, for perfectly ordered crystals, without zero-point energy, spin–orbit coupling, a Hubbard U or long-range dispersion forces."}, "caution": "Some of these results are doubtful; see the notes after them.", "values": {"volume_Å3_per_atom": 28.32, "density_g_per_cm3": 4.96, "formation_energy_eV_per_atom": -0.622, "band_gap_eV": 1.37, "least_direct_gap_eV": 1.37, "magnetic_order": "none"}, "structure": {"cell": {"a": 3.349, "c": 17.489}, "sites": [["Mo", "2c", "1/3", "2/3", 0.25], ["Se", "4f", "1/3", "2/3", 0.6545]], "relaxed_in": "RPBE", "starting_structure": "a calculated one from the Materials Project", "before_relaxation": {"space_group": "P6_3/mmc", "cell": {"a": 3.322, "c": 13.543}, "sites": [["Mo", "2c", "1/3", "2/3", 0.25], ["Se", "4f", "1/3", "2/3", 0.6278]]}}, "measured": ["Measured at an unlisted temperature: a = 3.288 Å and c = 12.900 Å (James and Lavik, Acta Crystallographica 16, 1183, 1963; COD 2310945). The relaxed volume is 40.6% larger. Only the cell is compared, since that entry's coordinates are uncertain."], "notes_on_the_results": {"notes": ["Relaxed MoSe₂: space group P6_3/mmc, 6 atoms in the primitive cell, 28.32 Å³ per atom, 4.96 g/cm³", "Neighbours: Mo has 6 Se at 2.56 Å and 6 Mo at 3.35 Å [MoSe₆ trigonal prism]. Se has 3 Mo at 2.56 Å.", "The strongest bonds, judged by their lengths, form layers, and the shortest contact between those is Se–Se at 5.74 Å.", "DFT ends in this structure from a learned potential's guess, which lay near the starting structure.", "Formation energy: −0.622 eV per atom, from bcc Mo (space group Im-3m) and trigonal Se (space group P3_121).", "Magnetism: no moments survive from a start with parallel spins.", "Band gap (RPBE): 1.37 eV, direct, at K."], "on_the_method": {"caveats": ["Its layers, chains or molecules are all but unbound in this functional, so its volume probably depends on where the relaxation stopped."]}}, "run_times": {"this_calculation": ["RPBE single point (6 atoms, 98 k-points, spin-polarised): 5 s on 4 vCPUs (Intel Xeon).", "RPBE relaxation, 3 runs (6 atoms): from 5 s (363 k-points, 2 steps) to 44 s (98 k-points, 19 steps) on 4 vCPUs, summing to 55 s.", "RPBE single point with band energies, 2 runs (6 atoms, 98 k-points): 3 s (bands at 3 k-points) and 6 s (bands at 53 k-points) on 4 vCPUs (Intel Xeon).", "Together these used 4.6 vCPU-minutes."]}}